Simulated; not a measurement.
{"series": "Ru(CH2CHCHCH2)(PhEt)* → Ru(PhEt)* + CH2CHCHCH2* (PhEt is ethylbenzene, C8H10) on Ru(0001)", "what_changes": "the layer that covers the face", "about": "These values are gathered from the members' own records, and the series may have further members that aren't given here. A pair of members is compared in the methods that have both. The methods disagree on it if two put it in opposite orders, each by more than any stated margin, and it's otherwise too close to tell if one is within that margin. Signs are counted likewise. A percentage is null where the mean size is within the margin. Agreement between methods doesn't show that they're right.", "quantities": [{"quantity": "the top above the free molecule, in eV", "methods_and_checks": ["Plane-wave PAW DFT. rev-vdW-DF2 made the structures and vibrations, from starts that learned potentials proposed, and r²SCAN+rVV10, optB88-vdW and RPBE are single points on those structures. optB88-vdW is close kin to rev-vdW-DF2, so their agreement shows little. RPBE has no dispersion, so it binds large fragments too weakly, to the slab and to each other. A star marks what is adsorbed. Energies are electronic, with no zero-point energy unless they say so. PET-MAD ran with D3 dispersion. A covered cell keeps its whole layer, and no barrier to getting through that is counted. Against 15 barriers of small molecules on Ru, Rh, Ir and NiAl, derived from measurements (three are those of functionals that match molecular beams, one of them RPBE), the mean absolute error was 0.41 eV (46% of the mean size) in rev-vdW-DF2, 0.50 (55%) in r²SCAN+rVV10, 0.35 (39%) in optB88-vdW and 0.16 (18%) in RPBE. On average rev-vdW-DF2 put the 7 from the gas 0.56 eV (77%) too low, the 5 splittings on the surface 0.29 eV (31%) too low and the 3 recombinations 0.28 eV (22%) too high. In rev-vdW-DF2, 29 differences between them of over 0.2 eV (0.87 on average) were 58% off, and 86% had the right sign. So rev-vdW-DF2 missed our pass mark (0.2 eV and 25%, with differences under 50% off and 85% right in sign). RPBE met it. Trends between faces are barely tested. No measured case had a halogen, a precursor or a large ligand, or was on Mo or a silicide. That check is of clean faces. Among spectators only two values were checked, water's binding among O on Ru and CO's barrier to burning among O on Rh (with 0.44 of a layer, against the measured 0.5), and the mean absolute error was 0.18 eV (20% of the mean size) in rev-vdW-DF2, 0.33 (37%) in r²SCAN+rVV10, 0.18 (21%) in optB88-vdW and 0.27 (30%) in RPBE. These are too few for a pass."], "members": [{"member": "none", "rev-vdW-DF2": -2.87, "r²SCAN+rVV10": -3.45, "optB88-vdW": -2.66, "RPBE": 0.46}, {"member": "PhEt*, 1 in the cell, or 0.6 a nm² (PhEt is ethylbenzene, C8H10)", "note": "Its own record lists doubts.", "rev-vdW-DF2": -2.27, "r²SCAN+rVV10": -2.75, "optB88-vdW": -2.29, "RPBE": 0.76}, {"member": "PhEt*, 2 in the cell, or 1.3 a nm² (PhEt is ethylbenzene, C8H10)", "note": "Its own record lists doubts.", "rev-vdW-DF2": -2.1, "r²SCAN+rVV10": -2.57, "optB88-vdW": -2.14, "RPBE": 1.71}, {"member": "NH*, 6 in the cell, or 3.8 a nm²", "note": "Its own record lists doubts.", "rev-vdW-DF2": -1.53, "r²SCAN+rVV10": -1.89, "optB88-vdW": -1.55, "RPBE": 1.53}, {"member": "O*, 8 in the cell, or 5.0 a nm²", "note": "Its own record lists doubts.", "rev-vdW-DF2": -1.49, "r²SCAN+rVV10": -1.85, "optB88-vdW": -1.58, "RPBE": 1.48}, {"member": "H*, 12 in the cell, or 7.5 a nm²", "note": "Its own record lists doubts.", "rev-vdW-DF2": -2.11, "r²SCAN+rVV10": -2.59, "optB88-vdW": -2.0, "RPBE": 1.09}, {"member": "O*, 12 in the cell, or 7.5 a nm²", "note": "The saddle's mode hardly changes the reacting Ru–C distance, so it's mainly another motion, such as a turn, a slide or an approach to the slab. Its own record lists doubts.", "r²SCAN+rVV10": -0.38, "optB88-vdW": -0.34, "RPBE": 2.63}, {"member": "H*, 16 in the cell, or 10.1 a nm²", "note": "The saddle's mode hardly changes the reacting Ru–C distance, so it's mainly another motion, such as a turn, a slide or an approach to the slab. Its own record lists doubts.", "rev-vdW-DF2": -1.11, "r²SCAN+rVV10": -1.45, "optB88-vdW": -1.25, "RPBE": 1.6}]}]}